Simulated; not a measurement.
{"formula": "AgAlSe2", "space_group": "I-42d", "property": "relaxed structure and ground state", "method": {"name": "MS2", "program": "VASP 6.6.1", "in_general": "The crystal is relaxed with density functional theory in VASP, a plane-wave PAW code, using MS2, a meta-GGA functional, with spin. DFT starts from a learned potential's guess (PET-MAD or PET-OMat) where that lies near the starting structure, and from the starting structure too where the guess goes far. A few collinear magnetic orders are tried wherever a moment survives, and the relaxation keeps the starting symmetry unless such an order lowers it. All this is at 0 K, for perfectly ordered crystals, without zero-point energy, spin–orbit coupling, a Hubbard U or long-range dispersion forces. VASP gives the energies, forces and stresses, and our own optimiser moves the atoms and the cell, with the stress corrected for the finite cutoff. In our tests, runs on one structure settled in states up to 0.17 eV per atom apart, and volumes were up to 8% too small."}, "values": {"volume_Å3_per_atom": 24.31, "density_g_per_cm3": 5.0, "formation_energy_eV_per_atom": -0.633, "band_gap_eV": 1.66, "least_direct_gap_eV": 1.66, "magnetic_order": "none"}, "structure": {"cell": {"a": 5.961, "c": 10.947}, "sites": [["Ag", "4a", 0, 0, 0], ["Al", "4b", 0, 0, 0.5], ["Se", "8d", 0.2853, 0.25, 0.125]], "relaxed_in": "MS2", "starting_structure": "a measured one from the Crystallography Open Database", "before_relaxation": {"space_group": "I-42d", "cell": {"a": 5.956, "c": 10.75}, "sites": [["Ag", "4a", 0, 0, 0], ["Al", "4b", 0, 0, 0.5], ["Se", "8d", 0.27, 0.25, 0.125]]}}, "measured": ["Measured at an unlisted temperature: a = 5.956 Å and c = 10.750 Å (Hahn et al., Zeitschrift für anorganische und allgemeine Chemie, 1953; COD 1509160). The relaxed volume is 2.0% larger. In the measured cell, the relaxed fractional coordinates put every atom within 0.10 Å of its measured place."], "notes_on_the_results": {"notes": ["Relaxed AgAlSe₂: space group I-42d, 8 atoms in the primitive cell, 24.31 Å³ per atom, 5.00 g/cm³", "Neighbours: Ag has 4 Se at 2.64 Å [AgSe₄ tetrahedron, angles 106 to 118°]. Al has 4 Se at 2.39 Å [AlSe₄ tetrahedron]. Se has 2 Al at 2.39 Å (115° apart) and 2 Ag at 2.64 Å.", "Formation energy: −0.633 eV per atom, from fcc Ag (space group Fm-3m), fcc Al (space group Fm-3m) and trigonal Se (space group P3_121).", "Magnetism: no moments survive from a start with parallel spins.", "Band gap (MS2): 1.66 eV, direct, at Γ."]}, "run_times": {"this_calculation": ["VASP, MS2 single point, 2 runs (8 atoms): 91 s (3×3×3 k-mesh, spin-polarised, light settings) and 2.5 min (5×5×5 k-mesh) on 4 vCPUs.", "The learned potential PET-OMat, finite-difference Hessian to precondition DFT's relaxation (8 atoms): 17 s on 4 vCPUs (Intel Xeon).", "VASP, MS2 relaxation (8 atoms, 3×3×3 k-mesh, 3 steps): 2.2 min on 4 vCPUs (Intel Xeon).", "VASP, MS2 single point with band energies (8 atoms, 75 k-points, bands at 52 k-points): 6.8 min on 4 vCPUs (AMD EPYC).", "Together these used 54 vCPU-minutes."]}}